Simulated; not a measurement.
{"formula": "Ta7V6", "space_group": "R-3m", "property": "plasma frequency and Fermi velocity", "method": {"name": "r²SCAN", "program": "The DFT code and BoltzTraP2 26.3.1", "known_error": "In our tests on 28 metals, its plasma frequencies missed the measured ones by 13% in the median and were mostly too high, most of all in the magnets Fe and FeSn, at 1.7 and 2.6 times the measured."}, "notes": ["BoltzTraP2 interpolated the bands from 2128 irreducible k-points. The sums over the Fermi surface are at 300 K, without spin–orbit coupling. The plasma frequency is Drude's, unscreened. All electrons are taken to have one mean free path λ, which isn't calculated. Correlations that make electrons heavier are left out."], "values": {"plasma_frequency_eV": 2.49, "rms_fermi_velocity_1e5_m_per_s": 1.84, "resistivity_times_mean_free_path_1e-16_ohm_m2": 16.6, "lowest_plasma_frequency_eV": 2.07, "highest_plasma_frequency_eV": 2.68, "resistivity_times_mean_free_path_along_best_axis_1e-16_ohm_m2": 14.8, "resistivity_times_mean_free_path_along_worst_axis_1e-16_ohm_m2": 22.1}, "structure": {"cell": {"a": 5.056, "c": 28.184}, "sites": [["Ta", "3a", 0, 0, 0], ["Ta", "6c", 0, 0, 0.1674], ["Ta", "6c", 0, 0, 0.352], ["Ta", "6c", 0, 0, 0.4548], ["V", "18h", 0.1637, 0.8363, 0.7429]], "relaxed_in": "r²SCAN", "starting_structure": "a calculated one from the Open Quantum Materials Database"}, "ground_state": {"method": "r²SCAN", "program": "dft", "energy_above_hull_meV_per_atom": 38, "magnetic_order": "none"}, "notes_on_the_results": {"notes": ["The plasma frequency is 2.68 eV in the ab plane and 2.07 along c, with a root mean square of 2.49. On their own k-mesh, these sums have 1.12 states per eV and atom at the Fermi level.", "The resistivity times λ is 14.8 × 10⁻¹⁶ Ω m² in the ab plane and 22.1 along c, with a harmonic mean of 16.6."]}, "run_times": {"this_property": ["r²SCAN single point with band energies, 10 runs (13 atoms, 256 k-points): from 9 s (bands at 132 k-points) to 40 s (bands at 1,064 k-points) on 16 vCPUs (AMD EPYC), summing to 4.0 min.", "BoltzTraP2, band interpolation and Boltzmann transport, 5 runs (13 atoms, 9 bands): from 3 s (50 irreducible k-points) to 23 s (2,128 irreducible k-points) on 4 vCPUs (AMD EPYC), summing to 41 s.", "Together these used 68 vCPU-minutes."]}}